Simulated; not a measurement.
{"material": "amorphous SiO₂/largely crystalline HfO₂ with an oxide layer of 50% Dy and 50% Gd", "family": "dipole layers between amorphous silica and largely crystalline hafnia", "design": {"dopant": "Dy", "codopant": "Gd", "share": 50}, "added_cations_1e14_per_cm2": {"Dy": 3.63, "Gd": 3.63}, "method": "Learned potentials made this structure. NEP89 quenched the two films, and PET-MAD relaxed them, and then, with every mass set to 25 u, melted the middle of the stack at 5000 K, held it at 3200 K for 4.5 ps, cooled it to 1400 K in 9 ps and then to 100 K, and relaxed it. r²SCAN in VASP at 420 eV (PAW, Γ point, dipole correction) then relaxed it for up to 12 steps, towards 0.12 eV/Å. Atoms tagged 0 stayed where the potentials put them, and those tagged 2 moved as one body. A threshold shift is the vacuum step of a blank, which is the same stack with a layer of HfO₂, less this stack's. The learned potential is poor for open 4f shells, so it melted Y in place of Dy, and only the DFT relaxation tells the two apart. There Dy is trivalent, with its 4f electrons held in the core, so their levels are left out of the gap. The learned potential is poor for open 4f shells, so it melted Y in place of Gd, and only the DFT relaxation tells the two apart. There Gd is trivalent, with its 4f electrons held in the core, so their levels are left out of the gap. Our DFT code has no PAW file of Eu, Gd or Yb with 4f in the core, so VASP calculated these cells. The undoped ones are our DFT code's.", "check_against_measurements": "This method missed its check: for six elements, differences between mean shifts were 0.32 V off, where 0.25 was allowed and predicting no change gives 0.44. That supports a large change's direction, and not its size. The other quantities are unchecked. Measured with Dy alone, in other stacks: about −0.25 V from a 1 nm cap, of which an unknown share reached the interface (Van Elshocht et al., Journal of Vacuum Science and Technology B 27, 209, 2009). Measured with Gd alone, in other stacks: about −0.35 V from a cap of unknown dose, though +0.11 V without the gate's silicon overlayer (Caraveo-Frescas et al., Applied Physics Letters, 2012).", "limits": "There is no silicon channel, gate metal or fixed charge, and the layer was put at the interface by hand. The potentials have no explicit long-range electrostatics. PET-MAD's energies favour large dipoles more than r²SCAN's do, so it probably exaggerates differences between layers. The slab's free faces can set its gap. The melt's height is fixed by an assumed volume for each oxide, which the added thickness mostly repeats.", "note": "This is one small glass. Its step scatters from glass to glass by 0.6 to 1.2 V, depending on the layer, so only the mean of many is a prediction. A state's shares are of its weight inside VASP's PAW spheres, and another division would give other shares.", "caution": "Some of these results are doubtful; see the notes after them.", "zero_of_the_shifts": "The blank only adds HfO₂ to HfO₂, which should shift nothing, yet its vacuum step lies 0.26 ± 0.05 V from that of the stack with no layer, for an unknown cause. So the zero of these shifts is unsure by about that much, and those from the blank were mostly more negative than the measured ones.", "threshold_shift_of_all_cells_V": {"mean": -0.397, "standard_error": 0.07, "cells": 128, "mean_from_the_stack_with_no_layer": -0.133}, "r2SCAN": {"vacuum_step_hafnia_less_silica_eV": -2.482, "slab_gap_eV": 3.411, "highest_filled_state_shares": {"O": 0.96, "Si": 0.0, "Hf": 0.0, "Dy": 0.0, "Gd": 0.04}, "lowest_empty_state_shares": {"O": 0.13, "Si": 0.0, "Hf": 0.87, "Dy": 0.0, "Gd": 0.0}, "threshold_shift_V": 1.514, "largest_force_left_eV_per_angstrom": 0.077, "dopants": {"Dy": {"effective_coordination_number": 5.17, "oxygen_bond_angstrom": 2.255, "share_of_its_oxygens_on_Si": 0.52, "share_of_its_oxygens_on_Hf": 0.62}, "Gd": {"effective_coordination_number": 5.49, "oxygen_bond_angstrom": 2.282, "share_of_its_oxygens_on_Si": 0.41, "share_of_its_oxygens_on_Hf": 0.59}}, "Si_O_Si_bridges": 40, "oxygens_on_one_Si": 16, "O_O_bonds": 0}, "structure_from_the_learned_potentials": {"cell_angstrom": [10.5, 10.5, 29.0], "elements": "O O O Si O O Si O O Si Si Si O O Si Si O Si O Si O Si Si Si O O Si O Si O O O Si Si O O Si O O Si O O Si O O O O O O O O O O Si O Si Si O O Si O O O O O O O O Si O O O O Hf Hf O O O O O O O O Hf Hf O O Hf O O O Hf O O O O Hf Hf O O O O Hf O Hf O O O Hf O Hf Hf O O O O O Hf Hf Hf O O O Hf Hf O O Hf O Hf O O O Hf O Hf O O O O Hf O Hf O Dy O Gd O Gd O O O Gd Gd O O Dy O O O Dy O Dy O", "tags": "01101111001111000100001000001101110101111011110100001100111001111000101021211221222121121211111111222211122221221211122112212211122222112112221111111111111111111111", "positions_angstrom": [[9.99, 1.163, 5.21], [6.411, 1.589, 10.315], [7.428, 2.574, 14.675], [6.334, 0.602, 7.0], [10.428, 8.62, 9.164], [5.512, 2.62, 12.759], [6.96, 2.106, 13.153], [10.205, 7.913, 13.725], [8.33, 4.993, 7.703], [7.31, 4.896, 8.967], [10.412, 1.88, 9.169], [3.992, 8.882, 9.393], [6.722, 9.538, 10.976], [0.963, 4.088, 12.523], [10.016, 8.405, 7.591], [2.273, 7.023, 6.82], [2.165, 5.665, 5.922], [7.866, 5.924, 11.517], [5.89, 4.426, 8.286], [10.462, 2.546, 5.999], [2.137, 4.033, 7.992], [7.879, 7.685, 5.777], [4.211, 5.51, 15.247], [8.198, 4.75, 6.086], [9.816, 9.944, 7.09], [5.176, 10.099, 6.448], [4.969, 8.501, 6.67], [7.59, 0.715, 5.982], [7.875, 2.229, 10.487], [7.368, 6.187, 9.951], [8.616, 7.689, 7.214], [3.66, 5.003, 13.799], [0.253, 4.465, 11.123], [8.688, 7.388, 13.929], [2.608, 6.528, 8.345], [0.138, 3.12, 10.188], [9.007, 10.452, 5.765], [3.617, 4.733, 10.167], [3.829, 8.122, 10.878], [6.236, 0.045, 9.841], [3.697, 9.784, 12.904], [3.49, 7.952, 6.226], [1.151, 7.664, 14.389], [7.97, 7.337, 12.421], [8.937, 1.371, 9.638], [7.8, 3.711, 9.915], [8.546, 9.016, 5.013], [9.351, 5.251, 11.492], [6.987, 0.029, 8.365], [0.841, 7.789, 6.87], [8.214, 6.169, 5.243], [1.482, 3.083, 5.639], [1.507, 9.336, 11.257], [2.803, 8.744, 12.045], [6.249, 7.796, 5.932], [5.566, 3.624, 6.888], [2.417, 5.142, 9.202], [6.667, 5.167, 12.25], [0.909, 0.65, 9.47], [2.477, 4.132, 6.407], [10.492, 2.224, 7.582], [8.168, 2.304, 12.084], [4.629, 10.349, 9.649], [2.495, 9.168, 8.843], [8.654, 5.982, 14.698], [5.664, 2.043, 7.2], [4.088, 3.887, 6.259], [4.992, 8.235, 8.259], [1.155, 9.572, 9.68], [6.736, 4.058, 5.839], [1.107, 5.441, 10.142], [9.41, 3.754, 5.656], [3.642, 0.447, 21.973], [9.919, 0.322, 19.535], [2.23, 5.704, 22.458], [10.0, 2.367, 19.019], [2.64, 9.181, 20.346], [8.85, 2.205, 23.937], [8.852, 9.201, 23.939], [5.044, 7.623, 18.762], [1.114, 0.454, 22.172], [6.366, 3.955, 22.173], [0.792, 9.205, 23.984], [5.084, 8.46, 16.743], [10.146, 0.453, 23.565], [1.8, 1.872, 15.655], [2.22, 3.569, 18.228], [2.23, 9.204, 22.458], [4.548, 1.645, 15.588], [8.851, 5.705, 23.94], [6.592, 2.153, 17.236], [6.512, 1.047, 18.958], [3.088, 4.807, 16.235], [4.538, 2.199, 19.081], [7.676, 5.62, 20.386], [5.587, 4.725, 15.72], [3.416, 7.432, 19.813], [6.331, 0.868, 15.6], [8.894, 7.448, 21.98], [3.6, 9.201, 23.931], [8.894, 0.449, 21.982], [0.792, 2.205, 23.986], [1.331, 9.116, 17.549], [2.383, 2.202, 20.466], [8.758, 3.927, 19.701], [6.366, 0.456, 22.172], [3.641, 3.951, 21.975], [1.113, 3.954, 22.17], [4.894, 7.454, 23.559], [0.078, 8.977, 19.894], [7.482, 9.205, 22.465], [2.228, 2.205, 22.457], [6.6, 10.024, 17.158], [6.04, 2.204, 23.986], [4.907, 4.886, 18.91], [10.055, 10.346, 17.503], [7.443, 2.404, 20.257], [4.893, 0.453, 23.558], [10.146, 3.953, 23.564], [0.926, 2.287, 17.396], [1.413, 8.93, 15.454], [1.115, 7.453, 22.172], [6.367, 7.455, 22.174], [3.438, 3.866, 19.876], [4.894, 3.953, 23.559], [6.04, 5.703, 23.987], [2.244, 7.392, 18.224], [9.594, 7.24, 19.853], [5.212, 9.635, 15.071], [7.48, 2.205, 22.464], [3.599, 2.202, 23.928], [3.601, 5.705, 23.929], [0.794, 5.703, 23.984], [10.146, 7.453, 23.564], [2.547, 5.668, 20.338], [6.564, 6.175, 18.67], [3.643, 7.449, 21.973], [7.814, 4.618, 18.031], [10.252, 5.387, 19.398], [8.891, 3.952, 21.982], [7.481, 5.704, 22.466], [6.04, 9.206, 23.986], [3.379, 0.532, 19.805], [10.268, 7.567, 17.63], [1.054, 5.667, 17.434], [3.363, 9.562, 17.076], [1.56, 4.129, 14.529], [6.836, 0.513, 13.579], [4.544, 3.25, 17.062], [1.168, 6.263, 15.19], [2.231, 7.687, 13.16], [0.06, 3.863, 16.437], [4.719, 4.401, 11.958], [8.408, 8.658, 17.006], [6.729, 7.105, 16.888], [4.314, 7.094, 15.487], [6.177, 9.071, 12.966], [7.932, 7.739, 19.037], [7.849, 8.554, 14.699], [8.084, 10.391, 19.384], [3.138, 0.053, 14.978], [1.688, 0.524, 18.527], [7.789, 4.423, 15.803], [5.168, 10.272, 19.589]]}, "structure_after_r2SCAN": {"cell_angstrom": [10.5, 10.5, 29.0], "elements": "O O O Si O O Si O O Si Si Si O O Si Si O Si O Si O Si Si Si O O Si O Si O O O Si Si O O Si O O Si O O Si O O O O O O O O O O Si O Si Si O O Si O O O O O O O O Si O O O O Hf Hf O O O O O O O O Hf Hf O O Hf O O O Hf O O O O Hf Hf O O O O Hf O Hf O O O Hf O Hf Hf O O O O O Hf Hf Hf O O O Hf Hf O O Hf O Hf O O O Hf O Hf O O O O Hf O Hf O Dy O Gd O Gd O O O Gd Gd O O Dy O O O Dy O Dy O", "tags": "01101111001111000100001000001101110101111011110100001100111001111000101021211221222121121211111111222211122221221211122112212211122222112112221111111111111111111111", "positions_angstrom": [[9.99, 1.163, 5.21], [6.435, 1.513, 10.359], [7.692, 2.312, 14.591], [6.334, 0.602, 7.0], [10.426, 8.605, 9.169], [5.725, 2.565, 12.762], [7.139, 1.936, 13.081], [10.407, 7.825, 13.757], [8.33, 4.993, 7.703], [7.31, 4.896, 8.967], [10.42, 1.846, 9.142], [3.989, 8.869, 9.371], [6.739, 9.41, 10.88], [0.979, 4.004, 12.442], [10.016, 8.405, 7.591], [2.273, 7.023, 6.82], [2.165, 5.665, 5.922], [7.933, 5.959, 11.498], [5.89, 4.426, 8.286], [10.462, 2.546, 5.999], [2.137, 4.033, 7.992], [7.879, 7.685, 5.777], [4.402, 5.304, 15.113], [8.198, 4.75, 6.086], [9.816, 9.944, 7.09], [5.176, 10.099, 6.448], [4.969, 8.501, 6.67], [7.59, 0.715, 5.982], [7.895, 2.188, 10.433], [7.401, 6.192, 9.941], [8.616, 7.689, 7.214], [3.817, 4.835, 13.665], [0.26, 4.431, 11.069], [8.867, 7.358, 13.89], [2.608, 6.528, 8.345], [0.118, 3.098, 10.14], [9.007, 10.452, 5.765], [3.612, 4.712, 10.132], [3.86, 8.034, 10.802], [6.237, -0.01, 9.827], [3.791, 9.651, 12.843], [3.49, 7.952, 6.226], [1.354, 7.44, 14.357], [8.159, 7.377, 12.373], [8.914, 1.369, 9.515], [7.702, 3.7, 9.96], [8.546, 9.016, 5.013], [9.364, 5.203, 11.461], [6.987, 0.029, 8.365], [0.841, 7.789, 6.87], [8.214, 6.169, 5.243], [1.482, 3.083, 5.639], [1.558, 9.25, 11.253], [2.87, 8.624, 11.992], [6.249, 7.796, 5.932], [5.566, 3.624, 6.888], [2.414, 5.14, 9.186], [6.695, 5.327, 12.291], [0.899, 0.62, 9.515], [2.477, 4.132, 6.407], [10.492, 2.224, 7.582], [8.321, 2.205, 12.002], [4.624, 10.332, 9.669], [2.496, 9.172, 8.825], [8.783, 5.911, 14.576], [5.664, 2.043, 7.2], [4.088, 3.887, 6.259], [4.992, 8.235, 8.259], [1.164, 9.539, 9.689], [6.736, 4.058, 5.839], [1.094, 5.433, 10.109], [9.41, 3.754, 5.656], [3.976, 0.082, 21.736], [10.236, 0.066, 19.401], [2.564, 5.339, 22.22], [10.287, 2.071, 18.861], [2.944, 8.817, 20.113], [9.185, 1.84, 23.7], [9.186, 8.836, 23.701], [5.341, 7.295, 18.631], [1.449, 0.089, 21.935], [6.7, 3.59, 21.936], [1.127, 8.84, 23.747], [5.362, 8.187, 16.656], [10.48, 0.088, 23.328], [2.119, 1.59, 15.533], [2.499, 3.216, 18.044], [2.565, 8.839, 22.221], [4.847, 1.332, 15.389], [9.186, 5.34, 23.703], [6.865, 1.838, 17.061], [6.806, 0.722, 18.756], [3.304, 4.58, 16.106], [4.836, 1.842, 18.861], [7.924, 5.235, 20.184], [5.787, 4.507, 15.539], [3.7, 7.051, 19.606], [6.615, 0.558, 15.452], [9.228, 7.083, 21.743], [3.935, 8.837, 23.694], [9.228, 0.084, 21.744], [1.126, 1.84, 23.748], [1.616, 8.826, 17.542], [2.737, 1.823, 20.258], [9.025, 3.615, 19.464], [6.701, 0.091, 21.935], [3.975, 3.586, 21.737], [1.447, 3.589, 21.932], [5.228, 7.089, 23.322], [0.387, 8.695, 19.672], [7.816, 8.84, 22.228], [2.563, 1.84, 22.22], [6.793, 9.749, 17.049], [6.374, 1.839, 23.749], [5.199, 4.569, 18.749], [10.391, 10.107, 17.316], [7.775, 2.042, 20.052], [5.228, 0.088, 23.321], [10.48, 3.588, 23.326], [1.163, 1.959, 17.224], [1.729, 8.627, 15.471], [1.45, 7.088, 21.934], [6.701, 7.09, 21.937], [3.731, 3.501, 19.66], [5.228, 3.589, 23.321], [6.375, 5.339, 23.749], [2.54, 7.047, 18.038], [9.925, 6.926, 19.618], [5.422, 9.347, 14.976], [7.815, 1.84, 22.227], [3.933, 1.837, 23.691], [3.935, 5.34, 23.692], [1.128, 5.338, 23.747], [10.48, 7.088, 23.326], [2.833, 5.293, 20.133], [6.839, 5.861, 18.5], [3.977, 7.085, 21.736], [8.087, 4.333, 17.806], [10.521, 5.047, 19.237], [9.225, 3.587, 21.744], [7.815, 5.34, 22.229], [6.375, 8.841, 23.748], [3.714, 0.155, 19.541], [10.541, 7.252, 17.571], [1.34, 5.334, 17.274], [3.672, 9.355, 17.177], [1.758, 3.841, 14.372], [6.962, 0.326, 13.403], [4.766, 2.936, 16.836], [1.338, 5.997, 15.08], [2.379, 7.515, 13.088], [0.327, 3.54, 16.293], [4.884, 4.276, 11.802], [8.69, 8.491, 16.982], [6.98, 6.845, 16.754], [4.512, 6.878, 15.4], [6.279, 8.88, 12.844], [8.203, 7.406, 18.947], [8.06, 8.52, 14.697], [8.433, 10.07, 19.061], [3.371, -0.222, 14.928], [1.892, 0.245, 18.445], [7.972, 4.265, 15.589], [5.526, 9.94, 19.469]]}, "notes_on_the_results": {"known_limit": "Where our DFT code holds a lanthanide's 4f shell in the core, it uses pslibrary's PAW files with an added f projector. That projector was set by agreement with VASP, so a repeat in VASP isn't wholly independent. "}, "run_times": ["melt and quench of 2 cells with the learned potential PET-MAD, 64 runs (164 atoms): 2,118 to 5,476 s each on 4 vCPUs (AMD EPYC, Intel Xeon).", "r²SCAN relaxation in VASP, 128 runs (164 atoms): 1,031 to 5,583 s each on 16 vCPUs (AMD EPYC, Intel Xeon).", "HSE06 single point in VASP, 4 runs (164 atoms): 1,487 to 2,239 s each on 16 vCPUs (AMD EPYC)."]}